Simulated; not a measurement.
{"formula": "La2O2(CO3)", "space_group": "C2/c", "property": "relaxed structure and formation energy", "method": {"name": "r²SCAN", "program": "dft", "known_error": "On oxides and halides in our tests, it missed measured formation enthalpies by 0.07 eV per atom and volumes by 1% on average. Its competing phases and elements may have used any of our builds. Put on one zero, their energies agreed within 0.13 meV per atom in nine of ten, but about one magnetic run in fifty ended in another state."}, "notes": ["A learned potential took the relaxation's first steps, and DFT finished it. No distortion of lower symmetry was looked for, except any that an order of spins or orbitals brings, so the crystal may be unstable against one.", "The hull is built from a list of measured and predicted phases of these elements, in the same method. Most of those were relaxed by a learned potential and then loosely by DFT, which in a few left the potential's cell as it was.", "A label such as La1 counts that element's sites, in the structure's order.", "The formation energy is relative to double hcp La, graphite and O₂ molecules.", "The gap in r²SCAN is typically 20 to 30% too narrow, by our tests."], "caution": "Some of these results are doubtful; see the notes after them.", "values": {"formation_energy_eV_per_atom": -3.049, "energy_above_hull_meV_per_atom": 0, "cohesive_energy_eV_per_atom": 6.76, "band_gap_eV": 4.35, "gap_is_direct": true, "least_direct_gap_eV": 4.35, "density_g_per_cm3": 5.34, "volume_Å3_per_atom": 14.39, "magnetic_order": "none", "dimensions_of_bonding": 3, "is_polar": false, "nearest_neighbours_Å": {"C–O": 1.28, "La–O": 2.39}, "neighbours": {"La1, La2 and La3": "8 O (7 at 2.39 to 2.61 and 1 at 2.92 to 2.98 Å) [distorted LaO₈ cube]", "C1 and C2": "3 O at 1.28 to 1.29 Å", "O1 and O7": "1 C at 1.28 Å and 2 La at 2.57 to 2.58 Å", "O2 and O5": "1 C at 1.29 Å and 3 La (2 at 2.59 to 2.61 and 1 at 2.95 to 2.98 Å)", "O3": "4 La at 2.39 to 2.45 Å", "O4 and O8": "4 La at 2.43 to 2.46 Å", "O6": "1 C at 1.29 Å and 3 La (2 at 2.61 and 1 at 2.92 Å)"}, "shortest_distances_of_other_pairs_Å": {"La–C": 3.17, "La–La": 3.85}, "lowest_mixture_of_other_formulas": [{"formula": "La2(CO3)3", "space_group": "I2_13", "share_of_atoms": 0.583, "formation_energy_eV_per_atom": -2.454, "structure_is_from": "our own calculations"}, {"formula": "La2O3", "space_group": "P-3m1", "share_of_atoms": 0.417, "formation_energy_eV_per_atom": -3.683, "structure_is_from": "the Materials Project"}], "energy_above_that_mixture_meV_per_atom": -83}, "structure": {"cell": {"a": 12.234, "b": 7.064, "c": 16.494, "beta": 104.3}, "sites": [["La", "8f", 0.0518, 0.0871, 0.4051], ["La", "8f", 0.1136, 0.4185, 0.5969], ["La", "8f", 0.2164, 0.419, 0.9055], ["C", "4e", 0, 0.804, 0.25], ["C", "8f", 0.1931, 0.223, 0.2498], ["O", "4e", 0, 0.9851, 0.25], ["O", "8f", 0.0235, 0.2838, 0.8205], ["O", "8f", 0.0667, 0.4157, 0.4475], ["O", "8f", 0.103, 0.0815, 0.559], ["O", "8f", 0.1248, 0.2682, 0.1799], ["O", "8f", 0.1743, 0.2658, 0.321], ["O", "8f", 0.2168, 0.3677, 0.7514], ["O", "8f", 0.2296, 0.0844, 0.9408]], "relaxed_in": "r²SCAN", "before_relaxation": {"source": "a calculated one from the Materials Project", "space_group": "C2/c", "cell": {"a": 12.207, "b": 7.052, "c": 16.479, "beta": 104.28}, "sites": [["La", "8f", 0.0519, 0.0873, 0.4053], ["La", "8f", 0.1136, 0.4185, 0.5969], ["La", "8f", 0.2163, 0.419, 0.9055], ["C", "4e", 0, 0.8042, 0.25], ["C", "8f", 0.1926, 0.2231, 0.2497], ["O", "4e", 0, 0.9863, 0.25], ["O", "8f", 0.0236, 0.2839, 0.8209], ["O", "8f", 0.0669, 0.4157, 0.4477], ["O", "8f", 0.1031, 0.0815, 0.5592], ["O", "8f", 0.1241, 0.2686, 0.1795], ["O", "8f", 0.1738, 0.2663, 0.3212], ["O", "8f", 0.2169, 0.3687, 0.7514], ["O", "8f", 0.2296, 0.0845, 0.9406]]}}, "notes_on_the_results": {"notes": ["Through its 8 O, each La shares edges with 9 La and 1 C, and corners with 1 La and 2 C. Through its 3 O, each C shares edges with 2 La, and corners with 4 La.", "Another structure of this formula, one built by analogy with a form of Nd₂CO₅, in space group Cmcm, lies 22 meV per atom above the crystal.", "Not all of this formula's structures in our list were calculated, and another may lie nearer to the crystal in energy than the one that is 22 meV per atom higher.", "The relaxed crystal is itself among the listed phases, one from the Materials Project, and the Materials Project or the COD lists a sample in its space group.", "No moments survive from a start with parallel spins.", "The band gap is direct, at a point near k = (0, 0, 0.31). Here k is in the reciprocal axes of the conventional cell."]}, "run_times": {"relaxation_and_ground_state": ["The learned potential PET-MAD, first guess at the structure, which DFT may not use (48 atoms): 15 s on 4 vCPUs (Intel Xeon).", "r²SCAN single point, 2 runs (48 atoms): 17 s (15 k-points, spin-polarised) and 23 s (64 k-points) on 16 vCPUs (AMD EPYC).", "r²SCAN relaxation (48 atoms, 15 k-points, 6 steps): 16 s on 16 vCPUs (AMD EPYC).", "r²SCAN single point with band energies, 3 runs (48 atoms, 15 k-points): from 18 s (bands at 13 k-points) to 45 s (bands at 60 k-points) on 16 vCPUs (AMD EPYC), summing to 1.7 min.", "Together these used 43 vCPU-minutes."]}}